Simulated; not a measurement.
{"formula": "PdSb2S4", "space_group": "P2_1/c", "property": "spin–orbit splittings at the band edges", "method": {"name": "r²SCAN with spin–orbit coupling", "program": "dft", "known_error": "In our tests on 11 semiconductors with no atom heavier than tellurium, r²SCAN's split-off energies were typically 5% under the measured ones (in Carrier and Wei, arXiv:cond-mat/0403409), while its gaps are usually too narrow, and its spin splittings have had only one test against measurement (Sakano et al., arXiv:1205.3005)."}, "notes": ["The bands, and so the gap, were made self-consistent with spin–orbit coupling, with no atom moved.", "The crystal has an inversion, which with time reversal keeps every level twofold, so no band's spins are split.", "Coordinates of k are in the reciprocal axes of the conventional cell.", "The remaining notes are on the crystal's structure and ground state.", "Without spin–orbit coupling, a narrow gap in r²SCAN+rVV10 of a compound of Sb, Te, Hg or Tl can be too wide as well as too narrow."], "values": {"r²SCAN_gap_without_the_coupling_eV": 0.81, "r²SCAN_gap_with_the_coupling_eV": 0.8, "valence_top_at": "zone-boundary point k = (0.5, 0, 0)", "conduction_bottom_at": "near k = (0.35, 0.17, 0.33)", "valence_spin_splitting_meV": 0, "valence_spin_splitting_coefficient_α_eV_Å": 0, "conduction_spin_splitting_meV": 0, "conduction_spin_splitting_coefficient_α_eV_Å": 0}, "structure": {"cell": {"a": 4.37, "b": 11.988, "c": 6.247, "beta": 97.14}, "sites": [["Pd", "2a", 0, 0, 0], ["Sb", "4e", 0.1462, 0.1499, 0.518], ["S", "4e", 0.1664, 0.6662, 0.6746], ["S", "4e", 0.2692, 0.5474, 0.2133]], "relaxed_in": "r²SCAN+rVV10", "starting_structure": "a guess, made by putting other elements into another crystal's structure, and relaxing or resizing it with learned potentials"}, "ground_state": {"method": "r²SCAN+rVV10", "program": "dft", "energy_above_hull_meV_per_atom": 0, "magnetic_order": "none"}, "notes_on_the_results": {"notes": ["Without the coupling, neither edge is a threefold level that lies clear of the other bands, so no split-off energy is given.", "The remaining notes are on the crystal's structure and ground state.", "The crystal's relaxation began in space group P-1 with 14 atoms in the primitive cell, and ended within 0.03 Å of the higher symmetry of space group P2_1/c."]}, "run_times": {"this_property": ["r²SCAN single point (14 atoms, 30 k-points): 14 s on 4 vCPUs (AMD EPYC).", "r²SCAN single point (14 atoms, 120 k-points): 12 s on 16 vCPUs (AMD EPYC).", "r²SCAN single point with band energies, 3 runs (14 atoms, 72 k-points): from 8 s (bands at 30 k-points) to 19 s (bands at 215 k-points) on 16 vCPUs (AMD EPYC), summing to 37 s.", "r²SCAN+SOC single point with band energies (14 atoms, 48 k-points, with a search for the band edges over many further k-points): 33 s on 16 vCPUs (AMD EPYC).", "Together these used 23 vCPU-minutes."]}}